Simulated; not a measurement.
{"formula": "Hf2Ni6Ge", "space_group": "P-3m1", "property": "relaxed structure and formation energy", "method": {"name": "r²SCAN", "program": "dft", "known_error": "On alloys and other crystals with few anions or none in our tests, it missed measured formation enthalpies by 0.05 eV per atom and volumes by 1.5% on average. Its competing phases and elements may have used any of our builds. Put on one zero, their energies agreed within 0.13 meV per atom in nine of ten, but about one magnetic run in fifty ended in another state."}, "notes": ["A learned potential took the relaxation's first steps, and DFT finished it. No distortion of lower symmetry was looked for, except any that an order of spins or orbitals brings, so the crystal may be unstable against one.", "The values with spin–orbit coupling rest on a further run, with no atom moved. All the others leave it out.", "The hull is built from a list of measured and predicted phases of these elements, in the same method. Most of those were relaxed by a learned potential and then loosely by DFT, which in a few left the potential's cell as it was.", "In our tests the cohesive energies of 22 transition metals missed by 0.4 eV per atom on average, and a compound carries its elements' errors in proportion.", "The states at the Fermi level are averaged over about 0.1 eV.", "The formation energy is relative to hcp Hf, ferromagnetic fcc Ni and diamond Ge.", "Our list of phases has no other structure of this formula, so none was compared."], "values": {"formation_energy_eV_per_atom": -0.433, "energy_above_hull_meV_per_atom": 96, "cohesive_energy_eV_per_atom": 5.38, "band_gap_eV": 0.0, "states_at_fermi_level_per_eV_per_atom": 0.61, "unenhanced_sommerfeld_coefficient_mJ_per_K2_per_mol_of_atoms": 1.45, "density_g_per_cm3": 11.04, "volume_Å3_per_atom": 13.06, "magnetic_order": "none", "formation_energy_with_spin_orbit_eV_per_atom": -0.435, "band_gap_with_spin_orbit_eV": 0.0, "states_at_fermi_level_with_spin_orbit_per_eV_per_atom": 0.61, "dimensions_of_bonding": 3, "is_polar": false, "nearest_neighbours_Å": {"Ni–Ge": 2.33, "Hf–Ni": 2.67}, "neighbours": {"Hf": "12 Ni (6 at 2.67, 3 at 2.96 and 3 at 3.07 Å), 3 Ge at 3.03 Å and 3 Hf at 3.39 Å", "Ni": "1 Ge at 2.33 Å, 6 Ni (2 at 2.38, 2 at 2.41 and 2 at 2.65 Å) and 4 Hf (2 at 2.67, 1 at 2.96 and 1 at 3.07 Å)", "Ge": "6 Ni at 2.33 Å and 6 Hf at 3.03 Å [icosahedron]"}, "lowest_mixture_of_other_formulas": [{"formula": "HfNi3", "space_group": "P6_3/mmc", "share_of_atoms": 0.541, "formation_energy_eV_per_atom": -0.501}, {"formula": "Hf6Ni16Ge7", "space_group": "Fm-3m", "share_of_atoms": 0.42, "formation_energy_eV_per_atom": -0.592, "structure_is_from": "the Materials Project"}, {"formula": "Ni3Ge", "space_group": "Pm-3m", "share_of_atoms": 0.039, "formation_energy_eV_per_atom": -0.244, "structure_is_from": "the Materials Project"}], "energy_above_that_mixture_meV_per_atom": 96}, "structure": {"cell": {"a": 5.031, "c": 5.364}, "sites": [["Hf", "2d", "1/3", "2/3", 0.1621], ["Ni", "6i", 0.1758, 0.8242, 0.6731], ["Ge", "1a", 0, 0, 0]], "relaxed_in": "r²SCAN", "before_relaxation": {"source": "a calculated one from the Alexandria database", "space_group": "P-3m1", "cell": {"a": 5.087, "c": 5.398}, "sites": [["Hf", "2d", "1/3", "2/3", 0.1615], ["Ni", "6i", 0.176, 0.824, 0.674], ["Ge", "1a", 0, 0, 0]]}}, "notes_on_the_results": {"notes": ["No lower state came from starting with parallel or opposed spins."]}, "run_times": {"relaxation_and_ground_state": ["The learned potential PET-OMat, first guess at the structure, which DFT may not use (9 atoms): 9 s on 4 vCPUs (AMD EPYC).", "r²SCAN single point, 8 runs (9 atoms): from 12 s (336 k-points, light settings) to 34 s (336 k-points, spin-polarised, light settings) on 4 vCPUs (Intel Xeon), summing to 2.7 min.", "r²SCAN single point, 4 runs (spin-polarised, light settings): from 13 s to 20 s (both of those: 18 atoms, 192 k-points) on 16 vCPUs (Intel Xeon), summing to 66 s.", "r²SCAN relaxation (9 atoms, 448 k-points, 7 steps): 13 s on 16 vCPUs (Intel Xeon).", "r²SCAN single point with band energies (9 atoms, 486 k-points, bands at 195 k-points): 16 s on 16 vCPUs (Intel Xeon).", "r²SCAN single point with density of states (9 atoms, 180 k-points, 1,440-point k-mesh for the density of states): 25 s on 4 vCPUs (Intel Xeon).", "r²SCAN+SOC single point with density of states (9 atoms, 180 k-points, 1,440-point k-mesh for the density of states): 41 s on 16 vCPUs (Intel Xeon).", "Together these used 49 vCPU-minutes."]}}